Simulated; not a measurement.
{"formula": "CoAl2O4", "space_group": "Fd-3m", "property": "electronic permittivity and Born charges", "method": {"name": "HSE06 perturbation theory, with the ions held, on the structure from r²SCAN+U (U = 2.3 eV on Co), in its magnetic order", "program": "dft", "known_error": "In our tests of HSE06 on 15 magnetic insulators, beside four in which it gave no value or didn't finish, the electronic permittivity was typically 6% from the measured one, and no crystal's mean error was much over 10%, except in two compounds of Eu, whose values were 20 and 51% too high."}, "notes": ["The indices and the reflectance, at normal incidence, hold well below the gap and above the vibrations, and the polarisability is by Clausius and Mossotti's relation.", "Tensors have x along a and y in the plane of a and b, and a Born tensor is that of the atom at its site's listed position, with a row for each direction of the field.", "The structure's stability wasn't tested in HSE06.", "The remaining notes are on the crystal's structure and ground state.", "In our tests on oxides, the gap in r²SCAN with a U missed measured ones by 0.5 eV on average, and was about as often too wide as too narrow.", "r²SCAN+U can choose the wrong magnetic order, or give one to a crystal that really has none."], "values": {"electronic_permittivity": 3.3, "refractive_index": 1.82, "principal_refractive_indices": [1.816, 1.816, 1.816], "birefringence": 0.0, "reflectance_below_the_gap": 0.084, "electronic_polarisability_Å3_per_formula_unit": 6.9, "electronic_permittivity_tensor": [[3.3, 0, 0], [0, 3.3, 0], [0, 0, 3.3]], "born_charges_e": [{"site": "Co", "mean": 2.03}, {"site": "Al", "mean": 3.01, "tensor": [[3.01, 0.07, 0.07], [0.07, 3.01, 0.07], [0.07, 0.07, 3.01]]}, {"site": "O", "mean": -2.01, "tensor": [[-2.01, -0.16, -0.16], [-0.16, -2.01, -0.16], [-0.16, -0.16, -2.01]]}]}, "measured": ["Measured: refractive index 1.815 (spinel).", "Measured: refractive index 1.74 (pigment, visible light).", "Measured: refractive index 1.74 (298 K, blue light)."], "structure": {"origin_choice": 2, "cell": {"a": 8.107}, "sites": [["Co", "8a", 0.125, 0.125, 0.125], ["Al", "16d", 0.5, 0.5, 0.5], ["O", "32e", 0.2647, 0.2647, 0.2647]], "relaxed_in": "r²SCAN+U (U = 2.3 eV on Co)", "starting_structure": "a calculated one from the Materials Project"}, "ground_state": {"method": "r²SCAN+U", "program": "dft", "energy_above_hull_meV_per_atom": 0, "magnetic_order": "antiferromagnetic"}, "run_times": {"this_property": ["HSE06 single point (14 atoms, 16 k-points, spin-polarised): 24 s on 16 vCPUs (AMD EPYC).", "HSE06 DFPT permittivity and Born charges with their ground state (14 atoms, 16 k-points, 32-point k-mesh for the field's response in a reduced basis, 3×3×3 k-mesh for the exact exchange in that response, spin-polarised): 15 min on 16 vCPUs (AMD EPYC).", "Together these used 4.1 vCPU-hours."]}}